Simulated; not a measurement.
{"formula": "LiBeAs", "space_group": "P4/nmm", "property": "electronic permittivity and Born charges", "method": {"name": "HSE06 perturbation theory, with the ions held, on the structure from r²SCAN", "program": "dft", "known_error": "In our tests of HSE06 on 19 crystals without moments, the electronic permittivity was typically 2% from the measured one, and at worst 35% too low."}, "notes": ["The indices and the reflectance, at normal incidence, hold well below the gap and above the vibrations, and the polarisability is by Clausius and Mossotti's relation. A single permittivity is a mean over directions, and the single index and the reflectance follow from the mean electronic permittivity. The principal indices are listed lowest first, and the birefringence is their spread.", "Tensors have x along a and y in the plane of a and b, and a Born tensor is that of the atom at its site's listed position, with a row for each direction of the field.", "The structure's stability wasn't tested in HSE06.", "The remaining notes are on the crystal's structure and ground state.", "The gap in r²SCAN is typically 20 to 30% too narrow, by our tests."], "caution": "Some of these results are doubtful; see the notes after them.", "values": {"electronic_permittivity": 8.15, "refractive_index": 2.85, "principal_refractive_indices": [2.643, 2.955, 2.955], "birefringence": 0.312, "reflectance_below_the_gap": 0.231, "electronic_polarisability_Å3_per_formula_unit": 7.28, "electronic_permittivity_tensor": [[8.73, 0, 0], [0, 8.73, 0], [0, 0, 6.98]], "born_charges_e": [{"site": "Li", "mean": 1.28, "tensor": [[1.23, 0, 0], [0, 1.23, 0], [0, 0, 1.39]]}, {"site": "Be", "mean": 1.16, "tensor": [[1.54, 0, 0], [0, 1.54, 0], [0, 0, 0.39]]}, {"site": "As", "mean": -2.44, "tensor": [[-2.77, 0, 0], [0, -2.77, 0], [0, 0, -1.78]]}]}, "structure": {"origin_choice": 2, "cell": {"a": 3.738, "c": 6.193}, "sites": [["Li", "2c", 0.25, 0.25, 0.3494], ["Be", "2a", 0.75, 0.25, 0], ["As", "2c", 0.25, 0.25, 0.7776]], "relaxed_in": "r²SCAN", "starting_structure": "a measured one from the Crystallography Open Database"}, "ground_state": {"method": "r²SCAN", "program": "dft", "energy_above_hull_meV_per_atom": 0, "magnetic_order": "none"}, "notes_on_the_results": {"notes": ["Where the gap without exact exchange is narrow or closed, as it is here, HSE06's electronic permittivity can be far off.", "The remaining notes are on the crystal's structure and ground state.", "Learned potentials relaxed some other structures of this formula and put them higher, and DFT didn't calculate them, so one may still be lower."]}, "run_times": {"this_property": ["HSE06 single point (6 atoms, 75 k-points): 6 s on 16 vCPUs (AMD EPYC).", "HSE06 DFPT permittivity and Born charges with their ground state (6 atoms, 75 k-points, 1,152-point k-mesh for the field's response in a reduced basis, 1,960-point k-mesh for the sum of the electric susceptibility, 32-point k-mesh for the exact exchange in that response): 5.1 min on 16 vCPUs (AMD EPYC).", "Together these used 83 vCPU-minutes."]}}